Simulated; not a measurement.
{"formula": "Na6Zn(SO4)4·2H2O", "space_group": "P-1", "property": "spin–orbit splittings at the band edges", "method": {"name": "r²SCAN with spin–orbit coupling", "program": "dft", "known_error": "In our tests on 11 semiconductors with no atom heavier than tellurium, r²SCAN's split-off energies were typically 5% under the measured ones (in Carrier and Wei, arXiv:cond-mat/0403409), while its gaps are usually too narrow, and its spin splittings have had only one test against measurement (Sakano et al., arXiv:1205.3005)."}, "notes": ["The bands, and so the gap, were made self-consistent with spin–orbit coupling, with no atom moved.", "The crystal has an inversion, which with time reversal keeps every level twofold, so no band's spins are split.", "Coordinates of k are in the reciprocal axes of the conventional cell.", "The remaining notes are on the crystal's structure and ground state.", "The gap in r²SCAN is typically 20 to 30% too narrow, by our tests."], "structure": {"cell": {"a": 6.033, "b": 6.759, "c": 10.076, "alpha": 109.38, "beta": 92.99, "gamma": 104.84}, "sites": [["Na", "2i", 0.0468, 0.4569, 0.6697], ["Na", "2i", 0.389, 0.1997, 0.4617], ["Na", "2i", 0.4424, 0.8128, 0.1044], ["Zn", "1a", 0, 0, 0], ["H", "2i", 0.0118, 0.2485, 0.8672], ["H", "2i", 0.0806, 0.3894, 0.0339], ["S", "2i", 0.123, 0.9415, 0.6746], ["S", "2i", 0.4445, 0.4058, 0.1996], ["O", "2i", 0.0152, 0.2773, 0.4236], ["O", "2i", 0.0141, 0.9017, 0.316], ["O", "2i", 0.0361, 0.734, 0.0388], ["O", "2i", 0.1744, 0.9307, 0.8189], ["O", "2i", 0.2655, 0.5211, 0.1967], ["O", "2i", 0.335, 0.1642, 0.1228], ["O", "2i", 0.348, 0.0146, 0.6279], ["O", "2i", 0.365, 0.5172, 0.8735], ["O", "2i", 0.4635, 0.5531, 0.6522]], "relaxed_in": "r²SCAN", "starting_structure": "a calculated one from the Materials Project"}, "values": {"r²SCAN_gap_without_the_coupling_eV": 5.83, "r²SCAN_gap_with_the_coupling_eV": 5.83, "valence_top_at": "near k = (−0.04, 0.17, 0.04)", "conduction_bottom_at": "Γ", "valence_spin_splitting_meV": 0, "valence_spin_splitting_coefficient_α_eV_Å": 0, "conduction_spin_splitting_meV": 0, "conduction_spin_splitting_coefficient_α_eV_Å": 0}, "ground_state": {"method": "r²SCAN", "program": "dft", "energy_above_hull_meV_per_atom": 0, "magnetic_order": "none"}, "notes_on_the_results": {"notes": ["Without the coupling, neither edge is a threefold level that lies clear of the other bands, so no split-off energy is given."]}, "run_times": {"this_property": ["r²SCAN+SOC single point with band energies (33 atoms, 24 k-points, with a search for the band edges over many further k-points): 23 s on 16 vCPUs (AMD EPYC)."]}}